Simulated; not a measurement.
{"formula": "BaSr6Ag2", "space_group": "C2/m", "property": "electric field gradients and quadrupole couplings", "method": {"name": "r²SCAN", "program": "dft", "known_error": "In our tests on 74 crystals, none a known magnet or with a U, 83 quadrupole couplings lay typically 10% from the measured ones, but small ones can be far off, and in four salts with nearly degenerate d orbitals Fe's Mössbauer splittings were mostly 1.6 to 3 times too large."}, "notes": ["The gradients are for atoms at rest. Vzz is the tensor's principal value of largest size. A coupling is the size of eQVzz/h, for the isotope's tabulated quadrupole moment Q (Stone, IAEA, INDC(NDS)-0833, 2021). A site's number counts its element's sites in the structure's order.", "The remaining notes are on the crystal's structure and ground state.", "r²SCAN can give a metal moments that are too large, or that the real one lacks, and can choose the wrong order."], "caution": "Some of these results are doubtful; see the notes after them.", "values": {"sites": {"Ba": {"Vzz_1e21_V_per_m2": 2.46, "asymmetry": 0.23, "Vzz_axis": "along b", "isotope": "137Ba", "quadrupole_coupling_size_MHz": 14.0, "highest_NQR_line_MHz": 7.08}, "Sr1": {"Vzz_1e21_V_per_m2": 0.86, "asymmetry": 0.02, "isotope": "87Sr", "quadrupole_coupling_size_MHz": 6.37, "highest_NQR_line_MHz": 1.06}, "Sr2": {"Vzz_1e21_V_per_m2": 2.92, "asymmetry": 0.16, "isotope": "87Sr", "quadrupole_coupling_size_MHz": 21.6, "highest_NQR_line_MHz": 3.58}, "Sr3": {"Vzz_1e21_V_per_m2": -2.91, "asymmetry": 0.04, "isotope": "87Sr", "quadrupole_coupling_size_MHz": 21.5, "highest_NQR_line_MHz": 3.58}, "Ag": {"Vzz_1e21_V_per_m2": -1.19, "asymmetry": 0.21}}}, "structure": {"cell": {"a": 19.52, "b": 4.509, "c": 11, "beta": 113.27}, "sites": [["Ba", "2a", 0, 0, 0], ["Sr", "4i", 0.143, 0, 0.4277], ["Sr", "4i", 0.2842, 0, 0.8624], ["Sr", "4i", 0.4309, 0, 0.2874], ["Ag", "4i", 0.2863, 0, 0.3518]], "relaxed_in": "r²SCAN", "starting_structure": "a calculated one from the Alexandria database"}, "ground_state": {"method": "r²SCAN", "program": "dft", "energy_above_hull_meV_per_atom": 51, "magnetic_order": "ferromagnetic", "kind_of_order_is_decided_in_this_method": false}, "notes_on_the_results": {"notes": ["The run for the nuclei lost most of the crystal's weak moments, so its values aren't those of the magnetic state.", "At Sr1, Sr2, Sr3 and Ag, a coarser mesh of k-points may change the gradient by up to a quarter, or by 0.04 × 10²¹ V/m² where it is small.", "The remaining notes are on the crystal's structure and ground state.", "The magnetic order is undecided, since a rougher run with opposed spins, which are slight within the atomic spheres, ended near or below parallel spins and wasn't followed up."]}, "run_times": {"this_property": ["r²SCAN single point with electric field gradients, 2 runs (9 atoms, spin-polarised): 7.6 min (450 k-points) and 8.7 min (960 k-points) on 16 vCPUs."]}}